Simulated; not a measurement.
{"formula": "CrSbTe3", "space_group": "Pnma", "property": "band gap and magnetic moments under pressure", "method": {"name": "r²SCAN+rVV10, from cells of slightly less and more volume with the shape and atoms relaxed, at 0 K", "program": "dft", "known_error": "In our tests of r²SCAN on nine mostly stiff crystals without moments, the gap's dE/d ln V was on average 1.0 eV from the measured one and its dE/dP 7 meV per GPa, though a soft crystal's error per GPa can be many times that, and those tests say nothing of a magnet's slopes."}, "notes": ["Its molecules, chains or layers are only weakly bound to one another, so the modulus, and any slope per GPa, is rough.", "The slopes leave out spin–orbit coupling, which can change them.", "The remaining notes are on the crystal's structure and ground state.", "Without a U, the gap in r²SCAN+rVV10 of a compound with moments on an open d shell can be several times too narrow.", "With spin–orbit coupling a gap in r²SCAN+rVV10 is usually too narrow, so it needn't be nearer the real one than the gap without.", "r²SCAN+rVV10 can choose the wrong magnetic order, or give one to a crystal that really has none."], "caution": "Some of these results are doubtful; see the notes after them.", "values": {"gap_slope_with_pressure_meV_per_GPa": -52.9, "gap_slope_with_log_volume_eV": 1.72, "least_direct_gap_slope_with_log_volume_eV": 0.78, "log_moment_slope_with_log_volume": 0.38, "hydrostatic_bulk_modulus_GPa": 32.5}, "structure": {"cell": {"a": 9.963, "b": 4.102, "c": 14.308}, "sites": [["Cr", "4c", 0.1605, 0.25, 0.0421], ["Sb", "4c", 0.0273, 0.25, 0.6553], ["Te", "4c", 0.1713, 0.25, 0.4787], ["Te", "4c", 0.2877, 0.25, 0.2125], ["Te", "4c", 0.4954, 0.25, 0.6083]], "relaxed_in": "r²SCAN+rVV10", "starting_structure": "a guess, made by putting other elements into another crystal's structure, and relaxing or resizing it with learned potentials"}, "ground_state": {"method": "r²SCAN+rVV10", "program": "dft", "energy_above_hull_meV_per_atom": 2, "band_gap_eV": 0.68, "band_gap_with_spin_orbit_eV": 0.54, "magnetic_order": "antiferromagnetic"}, "notes_on_the_results": {"notes": ["With 2% less and more volume (steps of 0.02 in ln V), and the shape and atoms relaxed, in the same magnetic order, the pressure changes by +0.70 and −0.60 GPa, which is a bulk modulus of 32.5 GPa. Each 1% of volume changes a by 0.41%, b by 0.18% and c by 0.41%.", "The r²SCAN+rVV10 gap changes by −34 meV when squeezed and by +34 meV when stretched, so dE/d ln V is 1.72 eV and dE/dP is −52.9 meV per GPa.", "The least direct gap changes by −16 meV when squeezed and by +15 meV when stretched, so its dE/d ln V is 0.78 eV and its dE/dP is −24.1 meV per GPa.", "The integral of the spin density's size, which is 0.81 μB per atom, changes by −0.76% when squeezed and by +0.75% when stretched, so d ln m/d ln V is 0.38.", "A slope of under 1 eV in the volume is within the method's error, so even its sign is unsure.", "The remaining notes are on the crystal's structure and ground state.", "The ground state's band edges weren't searched for again with spin–orbit coupling, so its gap with that may be too wide."]}, "run_times": {"this_property": ["r²SCAN+rVV10 relaxation in a fixed cell, 9 runs (40 atoms, 40 k-points, spin-polarised): from 1.8 min (3 steps) to 7.1 min (5 steps) on 16 vCPUs (Intel Xeon), summing to 36 min.", "r²SCAN+rVV10 single point with band energies, 3 runs (40 atoms, 40 k-points, bands at 38 k-points, spin-polarised): 2.0 to 3.9 min each on 16 vCPUs (Intel Xeon), summing to 8.5 min.", "Together these used 12 vCPU-hours."]}}